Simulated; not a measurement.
{"series": "A free film of a compound in the phase polar orthorhombic (Pca2₁) with (010) faces, 4 layers of cations thick, at its crystal's own lattice, with 2 × (O replaced by 2 F) on each face of the cell", "what_changes": "the compound", "about": "These values are gathered from the members' own records, and the series may have further members that aren't given here. A pair of members is compared in the methods that have both. The methods disagree on it if two put it in opposite orders, each by more than any stated margin, and it's otherwise too close to tell if one is within that margin. Signs are counted likewise. A percentage is null where the mean size is within the margin. Agreement between methods doesn't show that they're right.", "quantities": [{"quantity": "the mean surface energy of its two faces, against free HF and H2O at 0 K, in J/m²", "methods_and_checks": ["Single points, in VASP unless another code is named, on r²SCAN+rVV10 structures that the learned potential PET-MAD searched, at 0 K with static nuclei. One-shot HSE06 is HSE06's energy and levels on r²SCAN+rVV10's orbitals, without self-consistency. It hasn't been checked against measurements. A search with twice the effort, from another seed, found a lower form, by over 0.02 J/m², in 3 of 34 films with an ending or moved ions that keep their phase. The largest gain was 0.09 J/m², or 8% of their mean surface energy. The records give the forms so found, but a film with no such start may have missed as much."], "members": [{"member": "HfO2", "note": "It lies on another cut of the crystal than the one that breaks the fewest bonds, on which it ended higher or left its phase. Like films may lie on either cut, and a difference between them can be mainly due to that. The bare film that its change counts from lies on another cut of the crystal, so that change includes rearranging the film from one cut to the other. The bare film that its change counts from is only metastable, 0.41 J/m² over one that has left the phase, in r²SCAN+rVV10.", "r²SCAN+rVV10": -1.324, "r²SCAN": -1.474, "PBEsol": -1.219, "LDA": -1.379, "one-shot HSE06": -1.315, "HSE06": -1.318}, {"member": "ZrO2", "note": "It lies on another cut of the crystal than the one that breaks the fewest bonds, on which it ended higher or left its phase. Like films may lie on either cut, and a difference between them can be mainly due to that. The bare film that its change counts from lies on another cut of the crystal, so that change includes rearranging the film from one cut to the other. The bare film that its change counts from is only metastable, 0.32 J/m² over one that has left the phase, in r²SCAN+rVV10.", "r²SCAN+rVV10": -1.312, "r²SCAN": -1.448, "PBEsol": -1.201, "LDA": -1.357, "one-shot HSE06": -1.306, "HSE06": -1.311}, {"member": "Hf0.5Zr0.5O2", "note": "It lies on another cut of the crystal than the one that breaks the fewest bonds, on which it ended higher or left its phase. Like films may lie on either cut, and a difference between them can be mainly due to that. The bare film that its change counts from lies on another cut of the crystal, so that change includes rearranging the film from one cut to the other. The bare film that its change counts from is only metastable, 0.34 J/m² over one that has left the phase, in r²SCAN+rVV10.", "r²SCAN+rVV10": -1.319, "r²SCAN": -1.462, "PBEsol": -1.21, "LDA": -1.367, "one-shot HSE06": -1.312, "HSE06": -1.315}], "agreement": {"margin": 0.02, "all methods": {"on_each_member's_sign": {"agree": 3, "disagree": 0}, "on_each_pair's_order": {"agree": 0, "disagree": 0, "too_close_to_tell": 3}}, "r²SCAN against r²SCAN+rVV10": {"on_each_member's_sign": {"agree": 3, "disagree": 0}, "on_each_pair's_order": {"agree": 0, "disagree": 0, "too_close_to_tell": 3}, "mean_difference": -0.143, "mean_absolute_difference_as_percent_of_the_mean_size": 10.8, "mean_absolute_difference_in_changes_between_members_as_percent_of_their_mean_size": null}, "PBEsol against r²SCAN+rVV10": {"on_each_member's_sign": {"agree": 3, "disagree": 0}, "on_each_pair's_order": {"agree": 0, "disagree": 0, "too_close_to_tell": 3}, "mean_difference": 0.108, "mean_absolute_difference_as_percent_of_the_mean_size": 8.2, "mean_absolute_difference_in_changes_between_members_as_percent_of_their_mean_size": null}, "LDA against r²SCAN+rVV10": {"on_each_member's_sign": {"agree": 3, "disagree": 0}, "on_each_pair's_order": {"agree": 0, "disagree": 0, "too_close_to_tell": 3}, "mean_difference": -0.0493, "mean_absolute_difference_as_percent_of_the_mean_size": 3.7, "mean_absolute_difference_in_changes_between_members_as_percent_of_their_mean_size": null}, "one-shot HSE06 against r²SCAN+rVV10": {"on_each_member's_sign": {"agree": 3, "disagree": 0}, "on_each_pair's_order": {"agree": 0, "disagree": 0, "too_close_to_tell": 3}, "mean_difference": 0.00733, "mean_absolute_difference_as_percent_of_the_mean_size": 0.6, "mean_absolute_difference_in_changes_between_members_as_percent_of_their_mean_size": null}, "HSE06 against r²SCAN+rVV10": {"on_each_member's_sign": {"agree": 3, "disagree": 0}, "on_each_pair's_order": {"agree": 0, "disagree": 0, "too_close_to_tell": 3}, "mean_difference": 0.00367, "mean_absolute_difference_as_percent_of_the_mean_size": 0.3, "mean_absolute_difference_in_changes_between_members_as_percent_of_their_mean_size": null}}}, {"quantity": "the film's energy over the compound's usual crystal, against free HF and H2O at 0 K, in meV per cation", "methods_and_checks": ["Single points, in VASP unless another code is named, on r²SCAN+rVV10 structures that the learned potential PET-MAD searched, at 0 K with static nuclei. One-shot HSE06 is HSE06's energy and levels on r²SCAN+rVV10's orbitals, without self-consistency. It hasn't been checked against measurements. A search with twice the effort, from another seed, found a lower form, by over 0.02 J/m², in 3 of 34 films with an ending or moved ions that keep their phase. The largest gain was 0.09 J/m², or 8% of their mean surface energy. The records give the forms so found, but a film with no such start may have missed as much."], "members": [{"member": "HfO2", "note": "It lies on another cut of the crystal than the one that breaks the fewest bonds, on which it ended higher or left its phase. Like films may lie on either cut, and a difference between them can be mainly due to that. The bare film that its change counts from lies on another cut of the crystal, so that change includes rearranging the film from one cut to the other. The bare film that its change counts from is only metastable, 0.41 J/m² over one that has left the phase, in r²SCAN+rVV10.", "r²SCAN+rVV10": -498.9, "r²SCAN": -543.9, "PBEsol": -440.7, "LDA": -517.7, "one-shot HSE06": -468.3, "HSE06": -468.8}, {"member": "ZrO2", "note": "It lies on another cut of the crystal than the one that breaks the fewest bonds, on which it ended higher or left its phase. Like films may lie on either cut, and a difference between them can be mainly due to that. The bare film that its change counts from lies on another cut of the crystal, so that change includes rearranging the film from one cut to the other. The bare film that its change counts from is only metastable, 0.32 J/m² over one that has left the phase, in r²SCAN+rVV10.", "r²SCAN+rVV10": -514.1, "r²SCAN": -555.8, "PBEsol": -450.3, "LDA": -527.6, "one-shot HSE06": -484.1, "HSE06": -485.8}, {"member": "Hf0.5Zr0.5O2", "note": "It lies on another cut of the crystal than the one that breaks the fewest bonds, on which it ended higher or left its phase. Like films may lie on either cut, and a difference between them can be mainly due to that. The bare film that its change counts from lies on another cut of the crystal, so that change includes rearranging the film from one cut to the other. The bare film that its change counts from is only metastable, 0.34 J/m² over one that has left the phase, in r²SCAN+rVV10.", "r²SCAN+rVV10": -507.9, "r²SCAN": -551.3, "PBEsol": -446.5, "LDA": -523.3, "one-shot HSE06": -477.5, "HSE06": -478.6}], "agreement": {"margin": 3.0, "all methods": {"on_each_member's_sign": {"agree": 3, "disagree": 0}, "on_each_pair's_order": {"agree": 3, "disagree": 0}}, "r²SCAN against r²SCAN+rVV10": {"on_each_member's_sign": {"agree": 3, "disagree": 0}, "on_each_pair's_order": {"agree": 3, "disagree": 0}, "mean_difference": -43.4, "mean_absolute_difference_as_percent_of_the_mean_size": 8.6, "mean_absolute_difference_in_changes_between_members_as_percent_of_their_mean_size": 21.7}, "PBEsol against r²SCAN+rVV10": {"on_each_member's_sign": {"agree": 3, "disagree": 0}, "on_each_pair's_order": {"agree": 3, "disagree": 0}, "mean_difference": 61.1, "mean_absolute_difference_as_percent_of_the_mean_size": 12.1, "mean_absolute_difference_in_changes_between_members_as_percent_of_their_mean_size": 36.8}, "LDA against r²SCAN+rVV10": {"on_each_member's_sign": {"agree": 3, "disagree": 0}, "on_each_pair's_order": {"agree": 3, "disagree": 0}, "mean_difference": -15.9, "mean_absolute_difference_as_percent_of_the_mean_size": 3.1, "mean_absolute_difference_in_changes_between_members_as_percent_of_their_mean_size": 34.9}, "one-shot HSE06 against r²SCAN+rVV10": {"on_each_member's_sign": {"agree": 3, "disagree": 0}, "on_each_pair's_order": {"agree": 3, "disagree": 0}, "mean_difference": 30.3, "mean_absolute_difference_as_percent_of_the_mean_size": 6.0, "mean_absolute_difference_in_changes_between_members_as_percent_of_their_mean_size": 3.9}, "HSE06 against r²SCAN+rVV10": {"on_each_member's_sign": {"agree": 3, "disagree": 0}, "on_each_pair's_order": {"agree": 3, "disagree": 0}, "mean_difference": 29.2, "mean_absolute_difference_as_percent_of_the_mean_size": 5.8, "mean_absolute_difference_in_changes_between_members_as_percent_of_their_mean_size": 11.8}}}, {"quantity": "the film's gap, in eV", "methods_and_checks": ["Single points, in VASP unless another code is named, on r²SCAN+rVV10 structures that the learned potential PET-MAD searched, at 0 K with static nuclei. One-shot HSE06 is HSE06's energy and levels on r²SCAN+rVV10's orbitals, without self-consistency. The crystals' ionisation energies in HSE06, one-shot or self-consistent, against 9 from photoemission on oxides and GaN: 7% off on average (our mark is 10%), and 3 are too large in size; the changes between them are 71% off (mark 50%), and 24 of 27 go the right way. This missed our marks. A search with twice the effort, from another seed, found a lower form, by over 0.02 J/m², in 3 of 34 films with an ending or moved ions that keep their phase. The largest gain was 0.09 J/m², or 8% of their mean surface energy. The records give the forms so found, but a film with no such start may have missed as much. One-shot gaps are wider than self-consistent ones by 10% in TiO2, 32% in CeO2, and within 5% of them in our other compounds that had both."], "members": [{"member": "HfO2", "note": "It lies on another cut of the crystal than the one that breaks the fewest bonds, on which it ended higher or left its phase. Like films may lie on either cut, and a difference between them can be mainly due to that. The bare film that its change counts from lies on another cut of the crystal, so that change includes rearranging the film from one cut to the other. The bare film that its change counts from is only metastable, 0.41 J/m² over one that has left the phase, in r²SCAN+rVV10.", "r²SCAN+rVV10": 5.15, "one-shot HSE06": 6.45, "HSE06": 6.36}, {"member": "ZrO2", "note": "It lies on another cut of the crystal than the one that breaks the fewest bonds, on which it ended higher or left its phase. Like films may lie on either cut, and a difference between them can be mainly due to that. The bare film that its change counts from lies on another cut of the crystal, so that change includes rearranging the film from one cut to the other. The bare film that its change counts from is only metastable, 0.32 J/m² over one that has left the phase, in r²SCAN+rVV10.", "r²SCAN+rVV10": 4.53, "one-shot HSE06": 5.81, "HSE06": 5.7}, {"member": "Hf0.5Zr0.5O2", "note": "It lies on another cut of the crystal than the one that breaks the fewest bonds, on which it ended higher or left its phase. Like films may lie on either cut, and a difference between them can be mainly due to that. The bare film that its change counts from lies on another cut of the crystal, so that change includes rearranging the film from one cut to the other. The bare film that its change counts from is only metastable, 0.34 J/m² over one that has left the phase, in r²SCAN+rVV10.", "r²SCAN+rVV10": 4.69, "one-shot HSE06": 5.96, "HSE06": 5.87}], "agreement": {"margin": 0.05, "all methods": {"on_each_member's_sign": {"agree": 3, "disagree": 0}, "on_each_pair's_order": {"agree": 3, "disagree": 0}}, "one-shot HSE06 against r²SCAN+rVV10": {"on_each_member's_sign": {"agree": 3, "disagree": 0}, "on_each_pair's_order": {"agree": 3, "disagree": 0}, "mean_difference": 1.28, "mean_absolute_difference_as_percent_of_the_mean_size": 26.8, "mean_absolute_difference_in_changes_between_members_as_percent_of_their_mean_size": 4.8}, "HSE06 against r²SCAN+rVV10": {"on_each_member's_sign": {"agree": 3, "disagree": 0}, "on_each_pair's_order": {"agree": 3, "disagree": 0}, "mean_difference": 1.19, "mean_absolute_difference_as_percent_of_the_mean_size": 24.8, "mean_absolute_difference_in_changes_between_members_as_percent_of_their_mean_size": 6.5}}}, {"quantity": "the crystal's ionisation energy through the film's faces, as their mean, in eV", "methods_and_checks": ["Single points, in VASP unless another code is named, on r²SCAN+rVV10 structures that the learned potential PET-MAD searched, at 0 K with static nuclei. One-shot HSE06 is HSE06's energy and levels on r²SCAN+rVV10's orbitals, without self-consistency. The crystals' ionisation energies in HSE06, one-shot or self-consistent, against 9 from photoemission on oxides and GaN: 7% off on average (our mark is 10%), and 3 are too large in size; the changes between them are 71% off (mark 50%), and 24 of 27 go the right way. This missed our marks. A search with twice the effort, from another seed, found a lower form, by over 0.02 J/m², in 3 of 34 films with an ending or moved ions that keep their phase. The largest gain was 0.09 J/m², or 8% of their mean surface energy. The records give the forms so found, but a film with no such start may have missed as much. One-shot gaps are wider than self-consistent ones by 10% in TiO2, 32% in CeO2, and within 5% of them in our other compounds that had both."], "members": [{"member": "HfO2", "note": "It lies on another cut of the crystal than the one that breaks the fewest bonds, on which it ended higher or left its phase. Like films may lie on either cut, and a difference between them can be mainly due to that. The bare film that its change counts from lies on another cut of the crystal, so that change includes rearranging the film from one cut to the other. The bare film that its change counts from is only metastable, 0.41 J/m² over one that has left the phase, in r²SCAN+rVV10.", "r²SCAN+rVV10": 8.12, "one-shot HSE06": 8.88, "HSE06": 8.94}, {"member": "ZrO2", "note": "It lies on another cut of the crystal than the one that breaks the fewest bonds, on which it ended higher or left its phase. Like films may lie on either cut, and a difference between them can be mainly due to that. The bare film that its change counts from lies on another cut of the crystal, so that change includes rearranging the film from one cut to the other. The bare film that its change counts from is only metastable, 0.32 J/m² over one that has left the phase, in r²SCAN+rVV10.", "r²SCAN+rVV10": 8.16, "one-shot HSE06": 8.91, "HSE06": 8.96}, {"member": "Hf0.5Zr0.5O2", "note": "It lies on another cut of the crystal than the one that breaks the fewest bonds, on which it ended higher or left its phase. Like films may lie on either cut, and a difference between them can be mainly due to that. The bare film that its change counts from lies on another cut of the crystal, so that change includes rearranging the film from one cut to the other. The bare film that its change counts from is only metastable, 0.34 J/m² over one that has left the phase, in r²SCAN+rVV10.", "r²SCAN+rVV10": 8.14, "one-shot HSE06": 8.89, "HSE06": 8.94}], "agreement": {"margin": 0.05, "all methods": {"on_each_member's_sign": {"agree": 3, "disagree": 0}, "on_each_pair's_order": {"agree": 0, "disagree": 0, "too_close_to_tell": 3}}, "one-shot HSE06 against r²SCAN+rVV10": {"on_each_member's_sign": {"agree": 3, "disagree": 0}, "on_each_pair's_order": {"agree": 0, "disagree": 0, "too_close_to_tell": 3}, "mean_difference": 0.753, "mean_absolute_difference_as_percent_of_the_mean_size": 9.3, "mean_absolute_difference_in_changes_between_members_as_percent_of_their_mean_size": null}, "HSE06 against r²SCAN+rVV10": {"on_each_member's_sign": {"agree": 3, "disagree": 0}, "on_each_pair's_order": {"agree": 0, "disagree": 0, "too_close_to_tell": 3}, "mean_difference": 0.807, "mean_absolute_difference_as_percent_of_the_mean_size": 9.9, "mean_absolute_difference_in_changes_between_members_as_percent_of_their_mean_size": null}}}, {"quantity": "the energy of the change from the bare film, against free HF and H2O at 0 K, in eV for each (O replaced by 2 F)", "methods_and_checks": ["Single points, in VASP unless another code is named, on r²SCAN+rVV10 structures that the learned potential PET-MAD searched, at 0 K with static nuclei. One-shot HSE06 is HSE06's energy and levels on r²SCAN+rVV10's orbitals, without self-consistency. It hasn't been checked against measurements. A search with twice the effort, from another seed, found a lower form, by over 0.02 J/m², in 3 of 34 films with an ending or moved ions that keep their phase. The largest gain was 0.09 J/m², or 8% of their mean surface energy. The records give the forms so found, but a film with no such start may have missed as much."], "members": [{"member": "HfO2", "note": "It lies on another cut of the crystal than the one that breaks the fewest bonds, on which it ended higher or left its phase. Like films may lie on either cut, and a difference between them can be mainly due to that. The bare film that its change counts from lies on another cut of the crystal, so that change includes rearranging the film from one cut to the other. The bare film that its change counts from is only metastable, 0.41 J/m² over one that has left the phase, in r²SCAN+rVV10.", "r²SCAN+rVV10": -2.987, "r²SCAN": -2.907, "PBEsol": -2.563, "LDA": -2.871, "one-shot HSE06": -2.655, "HSE06": -2.653}, {"member": "ZrO2", "note": "It lies on another cut of the crystal than the one that breaks the fewest bonds, on which it ended higher or left its phase. Like films may lie on either cut, and a difference between them can be mainly due to that. The bare film that its change counts from lies on another cut of the crystal, so that change includes rearranging the film from one cut to the other. The bare film that its change counts from is only metastable, 0.32 J/m² over one that has left the phase, in r²SCAN+rVV10.", "r²SCAN+rVV10": -2.832, "r²SCAN": -2.755, "PBEsol": -2.42, "LDA": -2.734, "one-shot HSE06": -2.539, "HSE06": -2.54}, {"member": "Hf0.5Zr0.5O2", "note": "It lies on another cut of the crystal than the one that breaks the fewest bonds, on which it ended higher or left its phase. Like films may lie on either cut, and a difference between them can be mainly due to that. The bare film that its change counts from lies on another cut of the crystal, so that change includes rearranging the film from one cut to the other. The bare film that its change counts from is only metastable, 0.34 J/m² over one that has left the phase, in r²SCAN+rVV10.", "r²SCAN+rVV10": -2.902, "r²SCAN": -2.823, "PBEsol": -2.486, "LDA": -2.797, "one-shot HSE06": -2.591, "HSE06": -2.591}], "agreement": {"margin": 0.03, "all methods": {"on_each_member's_sign": {"agree": 3, "disagree": 0}, "on_each_pair's_order": {"agree": 3, "disagree": 0}}, "r²SCAN against r²SCAN+rVV10": {"on_each_member's_sign": {"agree": 3, "disagree": 0}, "on_each_pair's_order": {"agree": 3, "disagree": 0}, "mean_difference": 0.0787, "mean_absolute_difference_as_percent_of_the_mean_size": 2.7, "mean_absolute_difference_in_changes_between_members_as_percent_of_their_mean_size": 1.9}, "PBEsol against r²SCAN+rVV10": {"on_each_member's_sign": {"agree": 3, "disagree": 0}, "on_each_pair's_order": {"agree": 3, "disagree": 0}, "mean_difference": 0.417, "mean_absolute_difference_as_percent_of_the_mean_size": 14.4, "mean_absolute_difference_in_changes_between_members_as_percent_of_their_mean_size": 7.7}, "LDA against r²SCAN+rVV10": {"on_each_member's_sign": {"agree": 3, "disagree": 0}, "on_each_pair's_order": {"agree": 3, "disagree": 0}, "mean_difference": 0.106, "mean_absolute_difference_as_percent_of_the_mean_size": 3.7, "mean_absolute_difference_in_changes_between_members_as_percent_of_their_mean_size": 11.6}, "one-shot HSE06 against r²SCAN+rVV10": {"on_each_member's_sign": {"agree": 3, "disagree": 0}, "on_each_pair's_order": {"agree": 3, "disagree": 0}, "mean_difference": 0.312, "mean_absolute_difference_as_percent_of_the_mean_size": 10.7, "mean_absolute_difference_in_changes_between_members_as_percent_of_their_mean_size": 25.2}, "HSE06 against r²SCAN+rVV10": {"on_each_member's_sign": {"agree": 3, "disagree": 0}, "on_each_pair's_order": {"agree": 3, "disagree": 0}, "mean_difference": 0.312, "mean_absolute_difference_as_percent_of_the_mean_size": 10.7, "mean_absolute_difference_in_changes_between_members_as_percent_of_their_mean_size": 27.1}}}, {"quantity": "the mean surface stress, in N/m", "methods_and_checks": ["Single points, in VASP unless another code is named, on r²SCAN+rVV10 structures that the learned potential PET-MAD searched, at 0 K with static nuclei. One-shot HSE06 is HSE06's energy and levels on r²SCAN+rVV10's orbitals, without self-consistency. It hasn't been checked against measurements. A search with twice the effort, from another seed, found a lower form, by over 0.02 J/m², in 3 of 34 films with an ending or moved ions that keep their phase. The largest gain was 0.09 J/m², or 8% of their mean surface energy. The records give the forms so found, but a film with no such start may have missed as much."], "members": [{"member": "HfO2", "note": "It lies on another cut of the crystal than the one that breaks the fewest bonds, on which it ended higher or left its phase. Like films may lie on either cut, and a difference between them can be mainly due to that. The bare film that its change counts from lies on another cut of the crystal, so that change includes rearranging the film from one cut to the other. The bare film that its change counts from is only metastable, 0.41 J/m² over one that has left the phase, in r²SCAN+rVV10.", "r²SCAN+rVV10": 0.66}, {"member": "ZrO2", "note": "It lies on another cut of the crystal than the one that breaks the fewest bonds, on which it ended higher or left its phase. Like films may lie on either cut, and a difference between them can be mainly due to that. The bare film that its change counts from lies on another cut of the crystal, so that change includes rearranging the film from one cut to the other. The bare film that its change counts from is only metastable, 0.32 J/m² over one that has left the phase, in r²SCAN+rVV10.", "r²SCAN+rVV10": 0.61}, {"member": "Hf0.5Zr0.5O2", "note": "It lies on another cut of the crystal than the one that breaks the fewest bonds, on which it ended higher or left its phase. Like films may lie on either cut, and a difference between them can be mainly due to that. The bare film that its change counts from lies on another cut of the crystal, so that change includes rearranging the film from one cut to the other. The bare film that its change counts from is only metastable, 0.34 J/m² over one that has left the phase, in r²SCAN+rVV10.", "r²SCAN+rVV10": 0.64}]}, {"quantity": "the polar shift in the film's middle, as a percentage of the crystal's", "methods_and_checks": ["Single points, in VASP unless another code is named, on r²SCAN+rVV10 structures that the learned potential PET-MAD searched, at 0 K with static nuclei. One-shot HSE06 is HSE06's energy and levels on r²SCAN+rVV10's orbitals, without self-consistency. It hasn't been checked against measurements. A search with twice the effort, from another seed, found a lower form, by over 0.02 J/m², in 3 of 34 films with an ending or moved ions that keep their phase. The largest gain was 0.09 J/m², or 8% of their mean surface energy. The records give the forms so found, but a film with no such start may have missed as much."], "members": [{"member": "HfO2", "note": "It lies on another cut of the crystal than the one that breaks the fewest bonds, on which it ended higher or left its phase. Like films may lie on either cut, and a difference between them can be mainly due to that. The bare film that its change counts from lies on another cut of the crystal, so that change includes rearranging the film from one cut to the other. The bare film that its change counts from is only metastable, 0.41 J/m² over one that has left the phase, in r²SCAN+rVV10.", "r²SCAN+rVV10": 95.0}, {"member": "ZrO2", "note": "It lies on another cut of the crystal than the one that breaks the fewest bonds, on which it ended higher or left its phase. Like films may lie on either cut, and a difference between them can be mainly due to that. The bare film that its change counts from lies on another cut of the crystal, so that change includes rearranging the film from one cut to the other. The bare film that its change counts from is only metastable, 0.32 J/m² over one that has left the phase, in r²SCAN+rVV10.", "r²SCAN+rVV10": 92.0}, {"member": "Hf0.5Zr0.5O2", "note": "It lies on another cut of the crystal than the one that breaks the fewest bonds, on which it ended higher or left its phase. Like films may lie on either cut, and a difference between them can be mainly due to that. The bare film that its change counts from lies on another cut of the crystal, so that change includes rearranging the film from one cut to the other. The bare film that its change counts from is only metastable, 0.34 J/m² over one that has left the phase, in r²SCAN+rVV10.", "r²SCAN+rVV10": 93.0}]}]}